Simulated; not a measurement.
{"series": "Core levels of the products of the adsorption of the methylaluminium chlorides on α-cristobalite SiO₂(101) with 4.9 OCH₃ per nm²", "what_changes": "the number of Cl", "about": "These values are gathered from the members' own records, and the series may have further members that aren't given here. A pair of members is compared in the methods that have both. The methods disagree on it if two put it in opposite orders, each by more than any stated margin, and it's otherwise too close to tell if one is within that margin. Signs are counted likewise. A percentage is null where the mean size is within the margin. Agreement between methods doesn't show that they're right.", "quantities": [{"quantity": "Al 2p3/2 binding energy from the clean face's vacuum level, in eV", "methods_and_checks": ["Plane-wave PAW DFT in VASP 6.6.1, as the difference of total energies with and without a core hole, corrected on a surface for the hole's periodic images. Each functional takes the same structure, which r²SCAN+rVV10 in our DFT code relaxed, mostly from a learned potential's proposal. Each element's binding energies are tied to one measured line, so the functionals' agreement on their size shows little, and it's their changes between members that test them. The runs have a frozen core, and on our test molecules r²SCAN's 2p shifts of Al, Si, P and S were on average 6 to 7% larger than all-electron PySCF's, by up to 0.6 eV, and some metals' were off by as large a share or more. A small shift whose initial- and final-state parts nearly cancel can be off by a larger one. A member with unlike atoms of an element gives the sort that its note names. Unless the quantity names an element, that atom can be of another element from one member to the next, as the one that binds comes first. Outside metals each face has its own zero, its vacuum level, so a change of binding energy between faces includes that of their potentials, and spectra wouldn't show it as it stands. Members can differ in their site and coverage, and their own records have the known errors."], "members": [{"member": "AlMe3", "note": "2p3/2 of Al in C2H6Al, bonded to 2 C, and to 2 O of the surface; its sort is unchecked against measurements", "r²SCAN": 77.81, "HSE06": 77.76, "PBEsol": 77.71}, {"member": "AlMe2Cl", "note": "2p3/2 of Al in CH3AlCl, bonded to C and Cl, and to 2 O of the surface; its sort is unchecked against measurements", "r²SCAN": 78.75, "HSE06": 78.71, "PBEsol": 78.59}, {"member": "AlCl3", "note": "2p3/2 of Al in AlCl2, bonded to 2 Cl, and to 2 O of the surface; its sort is unchecked against measurements", "r²SCAN": 79.8, "HSE06": 79.76, "PBEsol": 79.57}], "agreement": {"margin": 0.1, "all methods": {"on_each_member's_sign": {"agree": 3, "disagree": 0}, "on_each_pair's_order": {"agree": 3, "disagree": 0}}, "HSE06 against r²SCAN": {"on_each_member's_sign": {"agree": 3, "disagree": 0}, "on_each_pair's_order": {"agree": 3, "disagree": 0}, "mean_difference": -0.0433, "mean_absolute_difference_as_percent_of_the_mean_size": 0.1, "mean_absolute_difference_in_changes_between_members_as_percent_of_their_mean_size": 0.5}, "PBEsol against r²SCAN": {"on_each_member's_sign": {"agree": 3, "disagree": 0}, "on_each_pair's_order": {"agree": 3, "disagree": 0}, "mean_difference": -0.163, "mean_absolute_difference_as_percent_of_the_mean_size": 0.2, "mean_absolute_difference_in_changes_between_members_as_percent_of_their_mean_size": 6.5}}}, {"quantity": "shift of the named atom's line from the free molecule's, in eV", "methods_and_checks": ["Plane-wave PAW DFT in VASP 6.6.1, as the difference of total energies with and without a core hole, corrected on a surface for the hole's periodic images. Each functional takes the same structure, which r²SCAN+rVV10 in our DFT code relaxed, mostly from a learned potential's proposal. Each element's binding energies are tied to one measured line, so the functionals' agreement on their size shows little, and it's their changes between members that test them. The runs have a frozen core, and on our test molecules r²SCAN's 2p shifts of Al, Si, P and S were on average 6 to 7% larger than all-electron PySCF's, by up to 0.6 eV, and some metals' were off by as large a share or more. A small shift whose initial- and final-state parts nearly cancel can be off by a larger one. A member with unlike atoms of an element gives the sort that its note names. Unless the quantity names an element, that atom can be of another element from one member to the next, as the one that binds comes first. Outside metals each face has its own zero, its vacuum level, so a change of binding energy between faces includes that of their potentials, and spectra wouldn't show it as it stands. Members can differ in their site and coverage, and their own records have the known errors."], "members": [{"member": "AlMe3", "note": "2p3/2 of Al in C2H6Al, bonded to 2 C, and to 2 O of the surface; counted from free AlMe3's Al bonded to 3 C; its sort is unchecked against measurements", "r²SCAN": -1.53, "HSE06": -1.55, "PBEsol": -1.61}, {"member": "AlMe2Cl", "note": "2p3/2 of Al in CH3AlCl, bonded to C and Cl, and to 2 O of the surface; counted from free AlMe2Cl's Al bonded to 2 C and Cl; its sort is unchecked against measurements", "r²SCAN": -1.71, "HSE06": -1.73, "PBEsol": -1.78}, {"member": "AlCl3", "note": "2p3/2 of Al in AlCl2, bonded to 2 Cl, and to 2 O of the surface; counted from free AlCl3's Al bonded to 3 Cl; its sort is unchecked against measurements", "r²SCAN": -2.84, "HSE06": -2.88, "PBEsol": -2.84}], "agreement": {"margin": 0.1, "all methods": {"on_each_member's_sign": {"agree": 3, "disagree": 0}, "on_each_pair's_order": {"agree": 3, "disagree": 0}}, "HSE06 against r²SCAN": {"on_each_member's_sign": {"agree": 3, "disagree": 0}, "on_each_pair's_order": {"agree": 3, "disagree": 0}, "mean_difference": -0.0267, "mean_absolute_difference_as_percent_of_the_mean_size": 1.3, "mean_absolute_difference_in_changes_between_members_as_percent_of_their_mean_size": 1.5}, "PBEsol against r²SCAN": {"on_each_member's_sign": {"agree": 3, "disagree": 0}, "on_each_pair's_order": {"agree": 3, "disagree": 0}, "mean_difference": -0.05, "mean_absolute_difference_as_percent_of_the_mean_size": 2.5, "mean_absolute_difference_in_changes_between_members_as_percent_of_their_mean_size": 6.1}}}, {"quantity": "C 1s binding energy from the clean face's vacuum level, in eV", "methods_and_checks": ["Plane-wave PAW DFT in VASP 6.6.1, as the difference of total energies with and without a core hole, corrected on a surface for the hole's periodic images. Each functional takes the same structure, which r²SCAN+rVV10 in our DFT code relaxed, mostly from a learned potential's proposal. Each element's binding energies are tied to one measured line, so the functionals' agreement on their size shows little, and it's their changes between members that test them. The runs have a frozen core, and on our test molecules r²SCAN's 2p shifts of Al, Si, P and S were on average 6 to 7% larger than all-electron PySCF's, by up to 0.6 eV, and some metals' were off by as large a share or more. A small shift whose initial- and final-state parts nearly cancel can be off by a larger one. A member with unlike atoms of an element gives the sort that its note names. Unless the quantity names an element, that atom can be of another element from one member to the next, as the one that binds comes first. Outside metals each face has its own zero, its vacuum level, so a change of binding energy between faces includes that of their potentials, and spectra wouldn't show it as it stands. Members can differ in their site and coverage, and their own records have the known errors."], "members": [{"member": "AlMe3", "note": "1s of C in CH3, bonded to 3 H, and to C of the surface; its sort is unchecked against measurements", "r²SCAN": 289.15, "HSE06": 289.15, "PBEsol": 289.13}, {"member": "AlMe2Cl", "note": "1s of C in CH3, bonded to 3 H, and to C of the surface; its sort is unchecked against measurements", "r²SCAN": 289.0, "HSE06": 289.0, "PBEsol": 289.0}], "agreement": {"margin": 0.1, "all methods": {"on_each_member's_sign": {"agree": 2, "disagree": 0}, "on_each_pair's_order": {"agree": 1, "disagree": 0}}, "HSE06 against r²SCAN": {"on_each_member's_sign": {"agree": 2, "disagree": 0}, "on_each_pair's_order": {"agree": 1, "disagree": 0}, "mean_difference": 0.0, "mean_absolute_difference_as_percent_of_the_mean_size": 0.0, "mean_absolute_difference_in_changes_between_members_as_percent_of_their_mean_size": 0.0}, "PBEsol against r²SCAN": {"on_each_member's_sign": {"agree": 2, "disagree": 0}, "on_each_pair's_order": {"agree": 1, "disagree": 0}, "mean_difference": -0.01, "mean_absolute_difference_as_percent_of_the_mean_size": 0.0, "mean_absolute_difference_in_changes_between_members_as_percent_of_their_mean_size": 13.3}}}, {"quantity": "shift from the substrate's own line, of a surface atom that the species has changed, in eV", "methods_and_checks": ["Plane-wave PAW DFT in VASP 6.6.1, as the difference of total energies with and without a core hole, corrected on a surface for the hole's periodic images. Each functional takes the same structure, which r²SCAN+rVV10 in our DFT code relaxed, mostly from a learned potential's proposal. Each element's binding energies are tied to one measured line, so the functionals' agreement on their size shows little, and it's their changes between members that test them. The runs have a frozen core, and on our test molecules r²SCAN's 2p shifts of Al, Si, P and S were on average 6 to 7% larger than all-electron PySCF's, by up to 0.6 eV, and some metals' were off by as large a share or more. A small shift whose initial- and final-state parts nearly cancel can be off by a larger one. A member with unlike atoms of an element gives the sort that its note names. Unless the quantity names an element, that atom can be of another element from one member to the next, as the one that binds comes first. Outside metals each face has its own zero, its vacuum level, so a change of binding energy between faces includes that of their potentials, and spectra wouldn't show it as it stands. Members can differ in their site and coverage, and their own records have the known errors."], "members": [{"member": "AlMe3", "note": "1s of surface O bonded to Si, and to Al of the species; its sort is unchecked against measurements", "r²SCAN": -1.38, "HSE06": -1.4, "PBEsol": -1.34}, {"member": "AlMe2Cl", "note": "1s of surface O bonded to Si, and to Al of the species; its sort is unchecked against measurements", "r²SCAN": -1.14, "HSE06": -1.15, "PBEsol": -1.11}, {"member": "AlCl3", "note": "1s of surface O bonded to Si, and to Al of the species; its sort is unchecked against measurements", "r²SCAN": -0.84, "HSE06": -0.87, "PBEsol": -0.83}], "agreement": {"margin": 0.1, "all methods": {"on_each_member's_sign": {"agree": 3, "disagree": 0}, "on_each_pair's_order": {"agree": 3, "disagree": 0}}, "HSE06 against r²SCAN": {"on_each_member's_sign": {"agree": 3, "disagree": 0}, "on_each_pair's_order": {"agree": 3, "disagree": 0}, "mean_difference": -0.02, "mean_absolute_difference_as_percent_of_the_mean_size": 1.8, "mean_absolute_difference_in_changes_between_members_as_percent_of_their_mean_size": 3.7}, "PBEsol against r²SCAN": {"on_each_member's_sign": {"agree": 3, "disagree": 0}, "on_each_pair's_order": {"agree": 3, "disagree": 0}, "mean_difference": 0.0267, "mean_absolute_difference_as_percent_of_the_mean_size": 2.4, "mean_absolute_difference_in_changes_between_members_as_percent_of_their_mean_size": 5.6}}}, {"quantity": "Cl 2p3/2 binding energy from the clean face's vacuum level, in eV", "methods_and_checks": ["Plane-wave PAW DFT in VASP 6.6.1, as the difference of total energies with and without a core hole, corrected on a surface for the hole's periodic images. Each functional takes the same structure, which r²SCAN+rVV10 in our DFT code relaxed, mostly from a learned potential's proposal. Each element's binding energies are tied to one measured line, so the functionals' agreement on their size shows little, and it's their changes between members that test them. The runs have a frozen core, and on our test molecules r²SCAN's 2p shifts of Al, Si, P and S were on average 6 to 7% larger than all-electron PySCF's, by up to 0.6 eV, and some metals' were off by as large a share or more. A small shift whose initial- and final-state parts nearly cancel can be off by a larger one. A member with unlike atoms of an element gives the sort that its note names. Unless the quantity names an element, that atom can be of another element from one member to the next, as the one that binds comes first. Outside metals each face has its own zero, its vacuum level, so a change of binding energy between faces includes that of their potentials, and spectra wouldn't show it as it stands. Members can differ in their site and coverage, and their own records have the known errors."], "members": [{"member": "AlMe2Cl", "note": "2p3/2 of Cl in CH3AlCl, bonded to Al; its sort is unchecked against measurements", "r²SCAN": 203.31, "HSE06": 203.28, "PBEsol": 203.33}, {"member": "AlCl3", "note": "2p3/2 of Cl, bonded to C of the surface; its sort is unchecked against measurements", "r²SCAN": 204.35, "HSE06": 204.32, "PBEsol": 204.37}], "agreement": {"margin": 0.1, "all methods": {"on_each_member's_sign": {"agree": 2, "disagree": 0}, "on_each_pair's_order": {"agree": 1, "disagree": 0}}, "HSE06 against r²SCAN": {"on_each_member's_sign": {"agree": 2, "disagree": 0}, "on_each_pair's_order": {"agree": 1, "disagree": 0}, "mean_difference": -0.03, "mean_absolute_difference_as_percent_of_the_mean_size": 0.0, "mean_absolute_difference_in_changes_between_members_as_percent_of_their_mean_size": 0.0}, "PBEsol against r²SCAN": {"on_each_member's_sign": {"agree": 2, "disagree": 0}, "on_each_pair's_order": {"agree": 1, "disagree": 0}, "mean_difference": 0.02, "mean_absolute_difference_as_percent_of_the_mean_size": 0.0, "mean_absolute_difference_in_changes_between_members_as_percent_of_their_mean_size": 0.0}}}]}